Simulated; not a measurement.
{"formula": "CaPd3Al2", "space_group": "P6/mmm", "property": "orbital make-up of the electronic states", "method": {"name": "r²SCAN, with Löwdin's projections of the states", "program": "our DFT code", "known_error": "In our tests on 61 crystals, our DFT code and VASP agreed within 0.05 eV on a centre and 1 point on a share nine times in ten, but another choice of orbitals often changes a share by 10 to 60% of itself, and typically moves a centre by 0.1 eV, or by 0.3 for an early metal's d and 0.7 for a metal's p."}, "notes": ["Our DFT code projects the states on free atoms' orbitals, made orthogonal by Löwdin's method, and our own script averages over energy, so counts and shares are approximate.", "A shell's centre is the mean energy of the middle 80% of its filled states, over all its element's atoms, and its marks are the means around their 10% and 90% points. Its count includes its share of the bonds, so a formally empty shell has one too.", "Energies are from the Fermi level, and states are counted down to −12 eV, or −17 for Al 3p. A shell may have gaps between its marks, so its centre is a mean and needn't be a level. Weight in a distant band can pull a mark far out, and the centre too.", "Densities of states are of both spins, and are converged to about 5%, except beside narrow peaks and in dips. Those at the Fermi level are averaged over about 0.1 eV, so beside a steep edge they take in its tail.", "The rest of the states lies in shells that aren't named, such as most elements' outer s, or in no orbital, as between the atoms. Most metals' empty p shells aren't projected on, so their neighbours' counts and shares take in part of that weight.", "The empty d shell of Ca is projected on for the shares, and not for the counts.", "The d shell of Ca is wide enough to take in part of the neighbours' states, so its weight at the Fermi level can be too high."], "structure": {"cell": {"a": 5.612, "c": 3.902}, "sites": [["Ca", "1a", 0, 0, 0], ["Pd", "3g", 0.5, 0, 0.5], ["Al", "2c", "1/3", "2/3", 0]], "relaxed_in": "r²SCAN", "starting_structure": "a calculated one from the Open Quantum Materials Database"}, "values": {"filled_shells": {"Pd 4d": {"electrons_per_atom": 9.4, "centre_eV": -3.6, "lower_mark_eV": -5.3, "upper_mark_eV": -2.2}, "Al 3p": {"electrons_per_atom": 2.3, "centre_eV": -3.27, "lower_mark_eV": -6.2, "upper_mark_eV": -0.6}}, "states_at_the_fermi_level_per_eV_per_atom": 0.23, "mean_states_per_eV_per_atom_in_ranges_from_the_fermi_level": {"−1.5 to 0 eV": 0.35, "−0.3 to 0 eV": 0.25, "0 to 0.3 eV": 0.29, "0 to 1.5 eV": 0.41}, "shares_at_the_fermi_level_percent": {"Al 3p": 44, "Pd 4d": 23, "Ca 3d": 10, "the rest": 22}, "states_at_the_fermi_level_per_eV_per_atom_of_its_element": {"Ca 3d": 0.14, "Pd 4d": 0.11, "Al 3p": 0.31}}, "ground_state": {"method": "r²SCAN", "program": "our DFT code", "energy_above_hull_meV_per_atom": 16, "magnetic_order": "none"}, "notes_on_the_results": {"notes": ["Within 1.5 eV of the Fermi level the density of states, per eV and atom and averaged over about 0.1 eV, is highest (0.57) at +0.50 eV. Within 1.5 eV of the Fermi level it is lowest (0.23) at −0.05 eV.", "The remaining notes are on the crystal's structure and ground state.", "The crystal lies 16 meV per atom above another structure of this formula, one from our own calculations in space group Imma."]}, "run_times": {"this_property": ["Our DFT code, r²SCAN single point with density of states, 2 runs (6 atoms, 441 k-points, 3,332-point k-mesh for the density of states): 25 to 27 s each on 4 vCPUs (AMD EPYC).", "Of these, the runs added for the analysis of the shells (methods run: r²SCAN) used 1.7 vCPU-minutes.", "Of these, the runs added for the analysis of the Fermi level (methods run: r²SCAN) used 1.8 vCPU-minutes.", "A calculation may also rest on runs that weren't added for it."]}}